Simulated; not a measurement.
{"fragment": "Al(CH3)3", "formula": "AlC3H9", "covered_by": "CH3*, 12 in the cell, or 8.6 a nm²", "face": "Al₃Ti(110)", "about": "Part of a network of reactions for the thermal atomic layer deposition of Al3Ti on itself. The slab was cut from the crystal at rev-vdW-DF2's lattice (a = 3.833, c = 8.610 Å), and is 8.1 Å thick, with its lowest 57% of atoms held and Al outermost. In rev-vdW-DF2 it had the lowest surface energy of 23 endings of 9 low-index faces that aren't polar, each in its smallest cell, at chemical potentials midway between those of the film's equilibria with its two neighbouring solids. In rev-vdW-DF2's tests of this slab with Cl, CO and an adatom, a finer k-mesh than the energies' moved an energy of adsorption by up to 0.03 eV (1.9%), a wider cell (where the site was the same) by 0.007 eV (0.5%), and more held layers by 0.07 eV (4.5%), where the percentages are of those energies' mean size.", "method": "Plane-wave PAW DFT in our DFT code. rev-vdW-DF2 made the structures and vibrations, from starts that learned potentials proposed, and r²SCAN+rVV10, optB88-vdW and RPBE are single points on those structures. optB88-vdW is close kin to rev-vdW-DF2, so their agreement shows little. RPBE has no dispersion, so it binds large fragments too weakly, to the slab and to each other. A star marks what is adsorbed. Energies are electronic, with no zero-point energy unless they say so. PET-MAD ran with D3 dispersion. The slab is Al66Ti18, with its lowest 48 atoms held, in a cell of 1.40 nm² by 27.5 Å, with a dipole correction. Its k-mesh is 2×2 shifted for structures and 3×3 shifted for energies, which are extrapolated from a Gaussian smearing of 0.2 eV. Each energy had a search for lower electronic states. rev-vdW-DF2's also tested for a magnet, and the other methods have spin only where it found one. In a bond or a structure the slab's atoms are marked (s) and the layer's (l), and z is from the slab's highest atom under the layer alone. Atoms count as bonded within 1.22 times the sum of their covalent radii plus 0.1 Å, and hollows of different stacking aren't told apart. Wavenumbers are with the slab held still, so by the reduced mass the stretch of a bond to one of its atoms is too low, by up to about half where that atom is much the lighter. The layer is held still too, so the stretch of a heavy atom's bond to one of its light atoms can be several times too low. The layer's copies are spectators, and whatever the equation names is added to them. Every structure has that same count, which stay whole on the slab but are arranged anew, and its energy is taken against the layer alone, as its own search arranged it, which needn't be the lowest way. What is added can squeeze the spectators into the rest of a small cell, which can cost more than on a wide face at this coverage. Only a metal atom that is added, bare or in a complex, may bond to spectators, and not if one of its ligands is their like. Any other bond to one counts as another species, and so as another step. Whether such a layer would form, or last at a process's temperature, isn't tested here.", "the_layer_alone_in_rev-vdW-DF2": {"copies_by_their_bonds": {"C to 1 Al": 12}}, "known_errors": ["Against 9 binding energies of H, O and small molecules on Ru, Rh and Ir, derived from measurements, the mean absolute error was 0.33 eV (29% of the mean size) in rev-vdW-DF2, 0.49 (43%) in r²SCAN+rVV10, 0.33 (29%) in optB88-vdW and 0.29 (25%) in RPBE. In rev-vdW-DF2, all of them were too strong. RPBE's error is mostly that of NH₃ and two alkanes, which it binds too weakly or not at all. In rev-vdW-DF2, 7 differences between them of over 0.2 eV (0.61 on average) were 25% off, and 100% had the right sign. So rev-vdW-DF2 missed our pass mark (0.2 eV and 25%, with differences under 50% off and 85% right in sign). Trends between faces are barely tested. No measured case had a halogen, a precursor or a large ligand, or was on Mo or a compound.", "In all 26 whole reactions that were checked against tabulated enthalpies (of metal halides, carbonyls and RuO₄), all four methods put the way from the gaseous precursor to the film too far uphill, by a mean 1.6 to 1.9 eV a molecule (47% to 57% of the mean size). Their spread doesn't show this error, and how it's shared among the steps is unknown.", "That check is of clean faces. Among spectators only two values were checked, water's binding among O on Ru and CO's barrier to burning among O on Rh (with 0.44 of a layer, against the measured 0.5), and the mean absolute error was 0.18 eV (20% of the mean size) in rev-vdW-DF2, 0.33 (37%) in r²SCAN+rVV10, 0.18 (21%) in optB88-vdW and 0.27 (30%) in RPBE. These are too few for a pass.", "A lower arrangement may exist. A fragment that is no step's reactant has seldom had such a start.", "Of 161 random states and tops on covered faces, a search twice as long from another seed found one lower by over 0.1 eV for 29 (18%), by 1.12 eV at most, and only a higher one for 25. It found one for 1 of the 2 that had none.", "In 14 random cases with no spin in the narrower cells, VASP's r²SCAN+rVV10 gave the saddles' heights over their two ends within 0.008 eV of this program's on average (1.0% of their mean size), and 0.04 eV at worst."], "search": "The learned potential PET-MAD relaxed 56 starts, and then 40 changes to the lowest. The starts brought the free molecule down onto the layer or into a hole in it, or took its poses from the clean face, so a lower form may lie behind a barrier. Some were set aside, as one of the slab's atoms left its site (18 starts); it bonded to a spectator (16 starts); it broke up (3 starts). Another learned potential relaxed the lowest again. DFT relaxed 5 of the proposed structures.", "reaction": "Al(CH3)3(g) → Al(CH3)3*", "its_energy_eV": {"covered": {"rev-vdW-DF2": -0.46, "r²SCAN+rVV10": -0.51, "optB88-vdW": -0.6, "RPBE": 0.14, "range": "0.74 eV, 173% of their mean size (0.14 eV without RPBE)", "signs": "differ, but only by RPBE's"}, "clean": {"rev-vdW-DF2": -0.94, "r²SCAN+rVV10": -1.12, "optB88-vdW": -0.89, "RPBE": -0.05}}, "rise_from_the_clean_face_eV": {"rev-vdW-DF2": 0.48, "r²SCAN+rVV10": 0.62, "optB88-vdW": 0.28, "RPBE": 0.19, "range": "0.43 eV, 110% of their mean size (0.34 eV without RPBE)", "signs": "agree"}, "in_rev-vdW-DF2": {"bonded": "it lies clear of the slab", "bonded_on_the_clean_face": "Al to 2 Al and 1 Ti; C to 1 Al (×2)", "bonds_to_the_slab_Å": "none, and the nearest contact is 4.68 Å", "own_bonds_Å": {"Al1–C2": 1.97, "Al1–C6": 1.98, "Al1–C10": 1.97}, "bader_charge_e": "not given, as its basins were doubtful", "work_function_eV": {"the_layer_alone": 4.42, "with_it": 4.67}, "wavenumbers_cm-1": "22 35 40 70 96 105 116 123 130 167 172 179 505 551 561 563 626 631 687 727 728 1180 1184 1188 1395 1398 1399 1406 1409 1411 2916 2917 2919 2974 2979 2981 2988 2992 2999", "to_the_nearest_spectators_Å": ["H7–H(l) 2.37", "H13–H(l) 2.59", "H8–H(l) 2.74"], "structure_Å": "Al1 0.00 0.00 5.07; C2 1.72 -0.62 5.81; H3 1.77 -0.44 6.89; H4 2.58 -0.10 5.36; H5 1.88 -1.70 5.66; C6 -0.23 1.93 4.70; H7 -1.12 2.15 4.08; H8 0.64 2.39 4.22; H9 -0.38 2.48 5.65; C10 -1.60 -1.15 5.15; H11 -2.04 -1.11 6.15; H12 -1.37 -2.21 4.94; H13 -2.38 -0.84 4.44; H(l) -0.90 1.96 1.73; H(l) -2.84 0.46 2.26; H(l) 2.34 3.75 2.55"}, "notes": ["Al(CH3)3* is bound differently on the clean face (Al to 2 Al and 1 Ti; C to 1 Al (×2)), so the two faces' values are of unlike states."], "doubts": ["Some of these results are doubtful; see the notes after them."], "notes_on_the_results": {"doubts": ["Al(CH3)3*, with the layer, moves an atom of the slab by about 1.74 Å, so it doesn't simply lie on the face as that was cut.", "In rev-vdW-DF2 2 of 5 starts of Al(CH3)3* didn't stay as they were. The lowest of those became Al(CH3)* + 2 CH3*, 2.25 eV above the given state, which may be short-lived.", "On PET-MAD 7 of 56 starts of Al(CH3)3* broke up, so it may split where it reaches the slab, as most of those starts put it in a ready hole in the layer. Its state is only the lowest that stayed whole.", "In rev-vdW-DF2 3 of 5 starts of Al(CH3)3* on the clean face didn't stay as they were. The lowest of those became Al(CH3)* + 2 CH3*, 0.27 eV below the given state, which may be short-lived.", "The layer itself may not last. In rev-vdW-DF2 a structure of it in which one of the slab's atoms left its site lay 0.73 eV lower, and was set aside."]}, "run_times": ["a search for a fragment's layers with the learned potential PET-MAD (172 atoms): 10,396 s on 16 vCPUs (AMD EPYC).", "anneals by molecular dynamics, and relaxations with a learned potential, and not DFT (132 atoms): 80 s on one shared H100.", "relaxations with a learned potential, and not DFT, 2 runs (132 to 145 atoms): 3 to 5 s each on one shared H100.", "rev-vdW-DF2 relaxation of a slab in our DFT code, 10 runs (132 to 145 atoms): 74 to 607 s each on 16 vCPUs (AMD EPYC, Intel Xeon).", "rev-vdW-DF2 single point on a slab in our DFT code, with a search for lower electronic states, 8 runs (132 to 145 atoms): 18 to 322 s each on 16 vCPUs (AMD EPYC, Intel Xeon).", "a search for a fragment's poses with the learned potential PET-MAD (97 atoms): 842 s on 16 vCPUs (AMD EPYC).", "a search for a fragment's poses among spectators with the learned potential PET-MAD (145 atoms): 1,242 s on 16 vCPUs (AMD EPYC).", "r²SCAN+rVV10 single point on a slab in our DFT code, with a search for lower electronic states, 5 runs (132 to 145 atoms): 167 to 433 s each on 16 vCPUs (AMD EPYC, Intel Xeon).", "optB88-vdW single point on a slab in our DFT code, with a search for lower electronic states, 5 runs (132 to 145 atoms): 47 to 120 s each on 16 vCPUs (AMD EPYC, Intel Xeon).", "RPBE single point on a slab in our DFT code, with a search for lower electronic states, 5 runs (132 to 145 atoms): 38 to 49 s each on 16 vCPUs (AMD EPYC, Intel Xeon).", "rev-vdW-DF2 force constants of an adsorbate by finite differences in our DFT code, 3 runs (145 atoms): 376 to 728 s each on 16 vCPUs (AMD EPYC, Intel Xeon).", "rev-vdW-DF2 relaxation with a molecule's height held in our DFT code, with the learned potential PET-MAD choosing the steps (145 atoms): 203 s on 16 vCPUs (Intel Xeon)."]}